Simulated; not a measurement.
{"formula": "Y5Ir2Pd", "space_group": "I4/mcm", "property": "Bader charges", "method": {"name": "r²SCAN, with Bader's analysis of the density", "program": "our DFT code", "known_error": "In our tests on over 100 crystals, our DFT code's and VASP's mean charges of an element differed by 0.01 e in the median, and by about 0.3 e at most, in perchlorates, where our DFT code's match a calculation with all the electrons."}, "notes": ["Sites are numbered by element in the order of the structure's list, and are given only where an element's atoms differ by 0.05 e or more.", "A Bader charge is not an oxidation state: in a salt it's usually smaller, and in an alloy it also counts how the atoms share the space.", "Our own script averages the atoms' charges, and gives any maximum of the density on a bond between two like atoms of a non-metal or metalloid to those atoms.", "Electrons between the atoms, as in an electride, count as an atom's unless the density has a maximum there.", "The values leave out spin–orbit coupling."], "caution": "The crystal's structure or ground state is in some doubt; see the notes after the results.", "structure": {"cell": {"a": 7.553, "c": 13.595}, "sites": [["Y", "4c", 0, 0, 0], ["Y", "16l", 0.1655, 0.6655, 0.1385], ["Ir", "8h", 0.3641, 0.8641, 0], ["Pd", "4a", 0, 0, 0.25]], "relaxed_in": "r²SCAN", "starting_structure": "a calculated one from the Alexandria database"}, "values": {"mean_charges_e": {"Y": 1.46, "Ir": -2.46, "Pd": -2.37}, "charges_of_unlike_sites_e": {"Y1": 1.5, "Y2": 1.45}, "mean_basin_volumes_Å3": {"Y": 18.1, "Ir": 32.2, "Pd": 38.7}}, "ground_state": {"method": "r²SCAN", "program": "our DFT code", "energy_above_hull_meV_per_atom": 34, "magnetic_order": "ferromagnetic", "kind_of_order_is_decided_in_this_method": false}, "notes_on_the_results": {"notes": ["The remaining notes are on the crystal's structure and ground state.", "DFT often gives a metal weak moments that the real one lacks, so this one's may not be real."]}, "run_times": {"this_property": ["Our DFT code, r²SCAN single point with Bader charges (16 atoms, 245 k-points, spin-polarised): 4.1 min on 16 vCPUs (Intel Xeon)."]}}